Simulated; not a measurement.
{"formula": "SrCuO2", "space_group": "P4/mmm", "property": "barrier to an atom's migration", "of": {"atom": "O", "mechanism": "vacancy", "path": "the easiest"}, "method": {"name": "r²SCAN in a supercell, on paths from nudged elastic bands in the learned potential PET-OMat", "program": "The DFT code, with UPET 0.3.1 and ASE 3.30 for the paths", "known_error": ""}, "notes": ["The barrier is the least energy, above the lowest form of one isolated vacancy, at which the hops that were found join into an endless path. The energy to make the vacancy, its binding to other defects, and zero-point motion are left out.", "The supercell has 128 atoms and repeats every 11.1 Å, with the crystal's lattice held. The vacancy is neutral, since the crystal comes out as a metal. If the real one has a gap, its vacancy may be charged, and have another barrier.", "The potential's own figures and the size corrections come from structures that the learned potential PET-OMat relaxed and DFT didn't. The potential was trained on PBE.", "Each energy has its own size correction, for the strain between the defect and its periodic copies, which the potential finds in a cell of 256 atoms.", "The search follows a limited number of forms and hops, and can miss a lower path.", "Fixed settings of the search for hops, unless a run says otherwise: BFGS relaxes the defect's forms to 0.015 eV/Å or for 150 steps, whichever comes first. Each hop is first relaxed halfway along, in up to 5 of the roomiest ways past the atoms in between. Only hops that may bear on a barrier, and a few more, get a band, by one of those ways. Another way gets one only if its middle lies below that band's top, so a lower way can be missed. A band starts with 5 to 9 images between its ends, and has springs of 1 eV/Å² and the improved tangent. FIRE moves it to 0.3 eV/Å or for 25 steps, and then, with its top image climbing and looser limits for the others, to 0.04 eV/Å or for 80 steps. A band that passes a resting place is split there. A top image that hasn't settled is then moved on its own, by BFGS. A hop is given up if its ends relax to other places, if over 0.12 eV/Å is left on its top image, or if an atom jumps over 2.2 Å between images. In a larger cell BFGS relaxes each form and saddle to 0.01 eV/Å or for 110 steps, with a saddle kept from moving along its unstable mode, or along its band if none is found. It counts as lost there if its fastest atom's distance to one of its 4 nearest neighbours changes by over 0.3 Å. Any band still running 120 minutes into the search is stopped, and so is any relaxation at 180 minutes.", "Fixed settings of the denser bands in PET-OMat: up to 12 hops that still have no saddle, and may decide the easiest path or the barrier that was asked for, get such bands from two starts, and keep the lower. Those have 7 to 35 images between their ends, whatever number the run has set, and springs of 5 eV/Å². FIRE moves them whole for up to 250 steps, and only then do their top images climb, by BFGS. They are given up 220 minutes into the search, and in this potential the search's other two limits on time are 180 minutes longer than usual.", "Fixed settings of DFT's correction of a hop: it takes up to 10 quasi-Newton steps, which start from the potential's force constants and move no atom over 0.2 Å. They end once the next is predicted to change the energy by under 0.02 eV, or 0.06 after the last that is allowed, and that change is added. A saddle whose first forces reach 0.15 eV/Å (rms) is also tested by a step off it, if any step is left.", "The remaining notes are on the crystal's structure and ground state.", "Without a U, r²SCAN can turn an insulating oxide or halide with moments into a metal.", "r²SCAN can give a metal moments that are too large, or that the real one lacks, and can choose the wrong order."], "caution": "Some of these results are doubtful; see the notes after them.", "values": {"barrier_eV": 0.97, "path_crosses_the_crystal": "in the ab plane", "hops_calculated_in_DFT": [{"between": "two O sites", "length_Å": 2.76, "direction": "along ⟨110⟩", "saddle_above_the_lowest_form_eV": 0.97}, {"between": "two O sites", "length_Å": 3.45, "direction": "along c", "saddle_above_the_lowest_form_eV": 1.19}], "neighbours_of_the_moving_atom": {"at_the_limiting_saddle": "1 Cu at 1.72 Å and 2 Sr at 2.35 Å", "nearest_other_atom_there": "O at 3.05 Å", "nearest_Cu_there_had_they_not_moved": "1.38 Å", "nearest_Cu_when_it_is_on_its_lattice_site": "2 at 1.95 Å"}, "size_correction_in_the_barrier_eV": -0.03, "by_the_learned_potential_alone": {"barrier_eV": 0.96, "energies_along_the_limiting_hop_without_size_correction_eV": [0.0, 0.25, 0.73, 0.99, 0.73, 0.25, 0.0], "limiting_hop_bows_by_Å": 0.0}}, "structure": {"cell": {"a": 3.909, "c": 3.445}, "sites": [["Sr", "1a", 0, 0, 0], ["Cu", "1d", 0.5, 0.5, 0.5], ["O", "2e", 0, 0.5, 0.5]], "relaxed_in": "r²SCAN", "starting_structure": "a calculated one from the Open Quantum Materials Database"}, "ground_state": {"method": "r²SCAN", "program": "dft", "energy_above_hull_meV_per_atom": 9, "magnetic_order": "antiferromagnetic"}, "notes_on_the_results": {"notes": ["For the vacancy, DFT's energy is that of a structure which the potential relaxed and DFT didn't, since DFT's forces on it were already small.", "The supercell's net moment is 0.0 μB with the vacancy at rest, and 0.7 at the saddle. Each was started from one pattern of spins, and other states of the spins or orbitals, which weren't searched, could shift the barrier.", "On the potential's vacancy and saddle, r²SCAN found forces of 0.06 eV/Å (rms). Relaxing the saddle in r²SCAN moved atoms by up to 0.03 Å. That took 1 step for the saddle.", "Of 5 candidate hops, the potential has a finished band for 4. With no correction for the cell's size, it has the limiting hop's top at 0.99 eV. The lowest hops that this calculation left to the potential are one of 4.42 Å along ⟨112⟩, with its top at 1.73 eV; one of 3.91 Å along a, at 2.06 eV. Those with no finished band include one of 3.91 Å along a, whose roughly relaxed middle lies at 4.90 eV.", "Joining hops into one network in all three directions takes 1.19 eV, by a calculation that rests partly on structures which only the potential relaxed.", "To the potential this lattice is squeezed, with a mean pressure of 3.6 GPa, which can shift its own values. PET-OMat takes no spins as input, and learned mostly from parallel ones.", "In the supercell the potential has 0.99 eV for the saddle that limits its own easiest path, and on the same structures, with no atom moved, a second potential, MACE-MPA-0, has 1.03 eV.", "The remaining notes are on the crystal's structure and ground state.", "The crystal lies 9 meV per atom above another structure of this formula, one from the Materials Project in space group Cmcm."]}, "run_times": {"this_property": ["The learned potential PET-OMat, relaxations and nudged elastic bands for a vacancy's hops, then single points of the smaller cell in MACE-MPA-0 (127 atoms, at least 4 paths, minima and saddles relaxed again with 255 atoms): 21 min on 16 vCPUs (AMD EPYC).", "The learned potential PET-OMat, finite-difference Hessian to precondition DFT's steps, 3 runs (127 atoms): 2.4 to 2.6 min each on 4 vCPUs (AMD EPYC), summing to 7.4 min.", "r²SCAN single point, 5 runs (127 atoms, 36 k-points, spin-polarised): 5.8 to 8.2 min each on 16 vCPUs (AMD EPYC), summing to 34 min.", "Together these used 15 vCPU-hours."]}}